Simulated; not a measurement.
{"formula": "ZnCo2Te4", "space_group": "Fd-3m", "property": "relaxed structure and formation energy", "method": {"name": "r²SCAN", "program": "dft", "known_error": "On compounds other than oxides and halides in our tests, it missed measured formation enthalpies by 0.06 eV per atom and volumes by 1.6% on average. Its competing phases and elements may have used any of our builds. Put on one zero, their energies agreed within 0.13 meV per atom in nine of ten, but about one magnetic run in fifty ended in another state."}, "notes": ["A learned potential took the relaxation's first steps, and DFT finished it. No distortion of lower symmetry was looked for, except any that an order of spins or orbitals brings, so the crystal may be unstable against one.", "The values with spin–orbit coupling rest on a further run, with no atom moved. All the others leave it out.", "The hull is built from a list of measured and predicted phases of these elements, in the same method. Most of those were relaxed by a learned potential and then loosely by DFT, which in a few left the potential's cell as it was.", "In our tests the cohesive energies of 22 transition metals missed by 0.4 eV per atom on average, and a compound carries its elements' errors in proportion.", "Our list of phases has no other structure of this formula, so none was compared.", "r²SCAN puts the magnetic metals Cr, Fe and Co too low in energy beside many of their compounds, so this crystal's energy above the hull may be too high."], "caution": "Some of these results are doubtful; see the notes after them.", "structure": {"origin_choice": 2, "cell": {"a": 10.902}, "sites": [["Zn", "8a", 0.125, 0.125, 0.125], ["Co", "16d", 0.5, 0.5, 0.5], ["Te", "32e", 0.2649, 0.2649, 0.2649]], "relaxed_in": "r²SCAN", "before_relaxation": {"source": "a guess, made by putting other elements into another crystal's structure, and relaxing or resizing it with learned potentials", "space_group": "Fd-3m", "origin_choice": 2, "cell": {"a": 10.888}, "sites": [["Zn", "8a", 0.125, 0.125, 0.125], ["Co", "16d", 0.5, 0.5, 0.5], ["Te", "32e", 0.2645, 0.2645, 0.2645]]}}, "values": {"formation_energy_eV_per_atom": -0.199, "energy_above_hull_meV_per_atom": 71, "cohesive_energy_eV_per_atom": 3.06, "band_gap_eV": 0.0, "states_at_fermi_level_per_eV_per_atom": 0.26, "unenhanced_sommerfeld_coefficient_mJ_per_K2_per_mol_of_atoms": 0.61, "density_g_per_cm3": 7.11, "volume_Å3_per_atom": 23.14, "magnetic_order": "none", "formation_energy_with_spin_orbit_eV_per_atom": -0.193, "band_gap_with_spin_orbit_eV": 0.0, "states_at_fermi_level_with_spin_orbit_per_eV_per_atom": 0.39, "dimensions_of_bonding": 3, "is_polar": false, "nearest_neighbours_Å": {"Co–Te": 2.57, "Zn–Te": 2.64}, "neighbours": {"Zn": "4 Te at 2.64 Å [ZnTe₄ tetrahedron]", "Co": "6 Te at 2.57 Å [CoTe₆ octahedron, angles 83 to 97°]", "Te": "3 Co at 2.57 Å and 1 Zn at 2.64 Å"}, "shortest_distances_of_other_pairs_Å": {"Co–Co": 3.85}, "lowest_mixture_of_other_formulas": [{"formula": "CoTe2", "space_group": "Pnnm", "share_of_atoms": 0.643, "formation_energy_eV_per_atom": -0.167, "structure_is_from": "the Materials Project"}, {"formula": "ZnTe", "space_group": "F-43m", "share_of_atoms": 0.286, "formation_energy_eV_per_atom": -0.568, "structure_is_from": "the Materials Project"}, {"formula": "Co", "share_of_atoms": 0.071}], "energy_above_that_mixture_meV_per_atom": 71}, "notes_on_the_results": {"notes": ["The states at the Fermi level are averaged over about 0.1 eV. Its bands overlap so little that this average may be what gives it most of them, so they and the Sommerfeld coefficient are only rough.", "Through its 4 Te, Zn shares corners with 12 Co. Through its 6 Te, Co shares edges with 6 Co, and corners with 6 Zn.", "The formation energy is relative to hcp Zn, ferromagnetic fcc Co (lower in r²SCAN than its usual form) and trigonal Te.", "The relaxed crystal is itself among the listed phases, one built by analogy with a form of ZnMn₂Te₄.", "Weak moments appear on a coarse mesh of k-points, but not on the finest.", "It has no gap, as the valence and conduction bands overlap, by at least 0.14 eV.", "With spin–orbit coupling it has no gap, as the valence and conduction bands overlap by at least 0.45 eV. Without it there is none, as they overlap by at least 0.14 eV. The two overlaps come from different k-points, so a change in them needn't all be the coupling's."]}, "run_times": {"relaxation_and_ground_state": ["The learned potential PET-OMat, first guess at the structure, which DFT may not use (14 atoms): 11 s on 4 vCPUs (AMD EPYC).", "r²SCAN single point, 7 runs (14 atoms): from 10 s (5×5×5 k-mesh, light settings) to 21 s (5×5×5 k-mesh, spin-polarised, light settings) on 4 vCPUs (AMD EPYC), summing to 1.8 min.", "r²SCAN single point, 4 runs (spin-polarised): from 16 s (14 atoms, 7×7×7 k-mesh) to 30 s (28 atoms, 54 k-points, light settings) on 16 vCPUs (AMD EPYC), summing to 93 s.", "r²SCAN relaxation (14 atoms, 5×5×5 k-mesh, spin-polarised, 5 steps): 12 s on 16 vCPUs (AMD EPYC).", "r²SCAN single point (14 atoms, 5×5×5 k-mesh, spin-polarised, light settings): 3.6 min on 16 vCPUs (AMD EPYC).", "r²SCAN single point with band energies, 2 runs (14 atoms, 5×5×5 k-mesh): 11 s (bands at 47 k-points) and 16 s (bands at 98 k-points) on 16 vCPUs (AMD EPYC).", "r²SCAN single point with band energies, 2 runs (14 atoms, 5×5×5 k-mesh): 15 s (bands at 11 k-points) and 17 s (bands at 19 k-points) on 4 vCPUs (AMD EPYC).", "r²SCAN single point with density of states (14 atoms, 4×4×4 k-mesh, 8×8×8 k-mesh for the density of states): 27 s on 4 vCPUs (AMD EPYC).", "r²SCAN+SOC single point with density of states (14 atoms, 4×4×4 k-mesh, 8×8×8 k-mesh for the density of states): 19 s on 16 vCPUs (AMD EPYC).", "r²SCAN+SOC single point with band energies (14 atoms, 4×4×4 k-mesh, bands at 8 k-points): 12 s on 16 vCPUs (Intel Xeon).", "Together these used 1.9 vCPU-hours."]}}